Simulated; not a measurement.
{"formula": "YScCTe", "space_group": "P-3m1", "property": "Bader charges", "method": {"name": "r²SCAN, with Bader's analysis of the density", "program": "our DFT code", "known_error": "In our tests on over 100 crystals, our DFT code's and VASP's mean charges of an element differed by 0.01 e in the median, and by about 0.3 e at most, in perchlorates, where our DFT code's match a calculation with all the electrons."}, "notes": ["Sites are numbered by element in the order of the structure's list, and are given only where an element's atoms differ by 0.05 e or more.", "A Bader charge is not an oxidation state: in a salt it's usually smaller, and in an alloy it also counts how the atoms share the space.", "Our own script averages the atoms' charges, and gives any maximum of the density on a bond between two like atoms of a non-metal or metalloid to those atoms.", "Electrons between the atoms, as in an electride, count as an atom's unless the density has a maximum there.", "The values leave out spin–orbit coupling."], "structure": {"cell": {"a": 3.729, "c": 13.513}, "sites": [["Y", "2d", "1/3", "2/3", 0.0982], ["Sc", "2d", "1/3", "2/3", 0.4138], ["C", "1a", 0, 0, 0], ["C", "1b", 0, 0, 0.5], ["Te", "2d", "1/3", "2/3", 0.7356]], "relaxed_in": "r²SCAN", "starting_structure": "a calculated one from the Open Quantum Materials Database"}, "values": {"mean_charges_e": {"Y": 1.79, "Sc": 1.72, "C": -2.25, "Te": -1.25}, "charges_of_unlike_sites_e": {"C1": -2.3, "C2": -2.2}, "mean_basin_volumes_Å3": {"Y": 14.9, "Sc": 10.9, "C": 21.3, "Te": 34.3}}, "ground_state": {"method": "r²SCAN", "program": "our DFT code", "energy_above_hull_meV_per_atom": 66, "magnetic_order": "none"}, "run_times": {"this_property": ["Our DFT code, r²SCAN single point with Bader charges (8 atoms, 676 k-points): 21 s on 4 vCPUs (Intel Xeon)."]}}